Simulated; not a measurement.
{"formula": "K2CaCeTe4", "space_group": "P2/m", "property": "spin–orbit splittings at the band edges", "method": {"name": "r²SCAN with spin–orbit coupling", "program": "dft", "known_error": "In our tests on 11 semiconductors with no atom heavier than tellurium, r²SCAN's split-off energies were typically 5% under the measured ones (in Carrier and Wei, arXiv:cond-mat/0403409), while its gaps are usually too narrow, and its spin splittings have had only one test against measurement (Sakano et al., arXiv:1205.3005)."}, "notes": ["The bands, and so the gap, were made self-consistent with spin–orbit coupling, with no atom moved.", "The crystal has an inversion, which with time reversal keeps every level twofold, so no band's spins are split.", "Coordinates of k are in the reciprocal axes of the conventional cell.", "The remaining notes are on the crystal's structure and ground state.", "r²SCAN leaves the 4f electron of trivalent Ce at the Fermi level, which can make an insulator a metal. A partly filled 4f shell has several states in r²SCAN, and a calculation can end in one that is up to 0.1 eV per atom above the lowest.", "Without spin–orbit coupling, a narrow gap in r²SCAN+rVV10 of a compound of Sb, Te, Hg or Tl can be too wide as well as too narrow.", "With spin–orbit coupling a gap in r²SCAN+rVV10 is usually too narrow, so it needn't be nearer the real one than the gap without."], "caution": "The crystal's structure or ground state is in some doubt; see the notes after the results.", "structure": {"cell": {"a": 7.84, "b": 4.589, "c": 8.47, "beta": 108.08}, "sites": [["K", "1a", 0, 0, 0], ["K", "1e", 0.5, 0.5, 0], ["Ca", "1f", 0, 0.5, 0.5], ["Ce", "1g", 0.5, 0, 0.5], ["Te", "2m", 0.2482, 0, 0.7129], ["Te", "2n", 0.2701, 0.5, 0.2875]], "relaxed_in": "r²SCAN+rVV10", "starting_structure": "a calculated one from the Alexandria database"}, "values": {"r²SCAN_gap_without_the_coupling_eV": 0.63, "r²SCAN_gap_with_the_coupling_eV": 0.42, "valence_top_at": "Γ", "conduction_bottom_at": "zone-boundary point k = (0, 0.5, 0.5)", "valence_spin_splitting_meV": 0, "valence_spin_splitting_coefficient_α_eV_Å": 0, "conduction_spin_splitting_meV": 0, "conduction_spin_splitting_coefficient_α_eV_Å": 0}, "ground_state": {"method": "r²SCAN+rVV10", "program": "dft", "energy_above_hull_meV_per_atom": 34, "magnetic_order": "none"}, "notes_on_the_results": {"notes": ["Without the coupling, the valence edge at Γ has three levels within 225 meV. With it, the second pair of levels there lies 127 meV lower than the first, and the third 604 meV lower. The closest fit to one threefold level has a split-off energy of 513 meV. That doesn't count as a value, since without the coupling another level lies 484 meV lower, and the coupling here may be strong enough to mingle the two.", "Without the coupling, the conduction edge isn't a threefold level that lies clear of the other bands, so it gets no split-off energy.", "The remaining notes are on the crystal's structure and ground state.", "Its Ce comes out tetravalent, with no moment, which is doubtful in a compound without N, O, F or Cl: in our tests Ce was trivalent in all 30 such compounds that had a gap and a measured structure, though most of their formulas ask for that. So the real crystal, if it exists, may have moments on Ce, and then a narrower gap or none, whatever the method's usual error."]}, "run_times": {"this_property": ["r²SCAN single point, 2 runs (8 atoms): 13 s (32 k-points) and 30 s (140 k-points) on 4 vCPUs (Intel Xeon).", "r²SCAN single point with band energies (8 atoms, 80 k-points, bands at 138 k-points): 12 s on 16 vCPUs (Intel Xeon).", "r²SCAN single point with band energies (8 atoms, 80 k-points, bands at 35 k-points): 21 s on 4 vCPUs (Intel Xeon).", "r²SCAN+SOC single point with band energies (8 atoms, 54 k-points, with a search for the band edges over many further k-points): 23 s on 16 vCPUs (Intel Xeon).", "Together these used 14 vCPU-minutes."]}}